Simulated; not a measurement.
{"formula": "KGaSnSe4", "space_group": "I222", "property": "relaxed structure and ground state", "method": {"name": "rev-vdW-DF2", "program": "VASP 6.6.1", "in_general": "The crystal is relaxed with density functional theory in VASP, a plane-wave PAW code, using rev-vdW-DF2, a nonlocal van der Waals functional, with spin. DFT starts from a learned potential's guess (PET-MAD or PET-OMat) where that lies near the starting structure, and from the starting structure too where the guess goes far. A few collinear magnetic orders are tried wherever a moment survives, and the relaxation keeps the starting symmetry unless such an order lowers it. All this is at 0 K, for perfectly ordered crystals, without zero-point energy, spin–orbit coupling or a Hubbard U. VASP gives the energies, forces and stresses, and our own optimiser moves the atoms and the cell, with the stress corrected for the finite cutoff.", "caveats": ["The real crystal is tetragonal, of the TlSe type, with Ga and Sn mixed on one site and half its K sites empty. This is an ordered model of it, in I222."]}, "structure": {"cell": {"a": 6.486, "b": 8.145, "c": 8.151}, "sites": [["K", "2a", 0, 0, 0], ["Ga", "2c", 0, 0, 0.5], ["Sn", "2d", 0, 0.5, 0], ["Se", "8k", 0.2369, 0.1696, 0.6633]], "relaxed_in": "rev-vdW-DF2", "starting_structure": "a guess, made by ordering the partly filled sites of an entry of the Crystallography Open Database", "before_relaxation": {"space_group": "I222", "cell": {"a": 6.403, "b": 8.186, "c": 8.186}, "sites": [["K", "2a", 0, 0, 0], ["Ga", "2c", 0, 0, 0.5], ["Sn", "2d", 0, 0.5, 0], ["Se", "8k", 0.235, 0.1625, 0.6625]]}}, "values": {"volume_Å3_per_atom": 30.76, "density_g_per_cm3": 4.19, "formation_energy_eV_per_atom": -0.679, "band_gap_eV": 1.42, "least_direct_gap_eV": 1.42, "magnetic_order": "none"}, "notes_on_the_results": {"notes": ["Relaxed KGaSnSe₄: space group I222, 7 atoms in the primitive cell, 30.76 Å³ per atom, 4.19 g/cm³", "Neighbours: K has 8 Se (4 at 3.44 and 4 at 3.45 Å). Ga has 4 Se at 2.46 Å [GaSe₄ tetrahedron, angles 103 to 114°]. Sn has 4 Se at 2.57 Å [SnSe₄ tetrahedron, angles 97 to 118°]. Se has 1 Ga at 2.46 Å, 1 Sn at 2.57 Å (Ga–Se–Sn 80°) and 2 K at 3.44 and 3.45 Å. The shortest Ga–Sn distance is 3.24 Å.", "Formation energy: −0.679 eV per atom, from bcc K (space group Im-3m), α-Ga (space group Cmce), grey Sn (space group Fd-3m) and trigonal Se (space group P3_121).", "Magnetism: no moments survive from a start with parallel spins.", "Band gap (rev-vdW-DF2): 1.42 eV, direct, at the zone-boundary point k = (0, 0, 1). Here k is in the reciprocal axes of the conventional cell."]}, "run_times": {"this_calculation": ["The learned potential PET-MAD, first guess at the structure, which DFT may not use (7 atoms): 12 s on 4 vCPUs (AMD EPYC).", "VASP, rev-vdW-DF2 single point, 2 runs (7 atoms): 45 s (96 k-points) and 49 s (3×3×3 k-mesh, spin-polarised, light settings) on 16 vCPUs (AMD EPYC).", "The learned potential PET-OMat, finite-difference Hessian to precondition DFT's relaxation (7 atoms): 12 s on 4 vCPUs (AMD EPYC).", "VASP, rev-vdW-DF2 relaxation (7 atoms, 3×3×3 k-mesh, 3 steps): 70 s on 16 vCPUs (AMD EPYC).", "VASP, rev-vdW-DF2 single point with band energies (7 atoms, 45 k-points, bands at 65 k-points): 72 s on 16 vCPUs (AMD EPYC).", "Together these used 65 vCPU-minutes."]}}